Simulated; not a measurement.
{"formula": "SrAgF4", "space_group": "I4/mcm", "property": "phonon spectrum", "method": {"name": "harmonic phonons by finite displacements in r²SCAN", "program": "The DFT code for the forces and phonopy 4.13 for the interpolation, with our own scripts for the force constants and sums", "known_error": "In our tests of r²SCAN on magnetic insulators, mostly with a U, the highest optical frequency at Γ, without any longitudinal shift, was typically 1% from the measured one and at worst 35% (17 crystals), and the entropy, which lacks the spins' part, up to 22% too low (4)."}, "notes": ["The force constants are from frozen waves at 4 distinct wavevectors, on a superlattice that is at least 11 Å across.", "The LO–TO splitting is from Born charges and ε∞ found by perturbation theory with PBEsol+U, on the crystal as relaxed in PBEsol+U, with a U of 5 eV on Ag, so the longitudinal modes and the highest frequency are less sure than the rest.", "The optical frequencies at Γ are without the shift of the longitudinal modes.", "The sums over the modes are given whether or not the crystal survives to each temperature, and leave out anharmonicity, thermal expansion and the spins' part.", "An instability between the calculated wavevectors could be missed, as could a weak one to a uniform strain.", "The Debye temperature is that of a Debye spectrum with the same mean frequency, and can lie far from the usual one, which rests on the sound waves.", "The dispersion's lines are in the reciprocal axes of the conventional cell, and run from Γ up to the wave that doubles the primitive cell. A point with * is interpolated, which is least sure for the lowest branches, and can make a real mode imaginary. At ζ = 0 the longitudinal modes have their shift for that direction.", "Wavevectors q are in the reciprocal axes of the conventional cell.", "The remaining notes are on the crystal's structure and ground state.", "r²SCAN can choose the wrong magnetic order, or give one to a crystal that really has none."], "caution": "The crystal's structure or ground state is in some doubt; see the notes after the results.", "values": {"has_imaginary_modes": false, "highest_frequency_cm-1": 480, "optical_frequencies_at_gamma_cm-1": [83, 83, 88, 88, 92, 113, 129, 129, 131, 177, 177, 181, 187, 187, 189, 189, 201, 209, 217, 235, 235, 271, 273, 273, 316, 341, 341, 392, 397, 403, 403, 439, 443], "highest_longitudinal_frequency_at_gamma_cm-1": 471, "frequencies_at_zone_boundary_cm-1": {"q = (0, 0, 1)": [58, 58, 74, 74, 82, 82, 105, 111, 111, 113, 122, 126, 148, 148, 161, 180, 205, 209, 213, 214, 218, 218, 250, 250, 263, 263, 276, 312, 312, 315, 422, 423, 425, 425, 431, 480], "q = (1/2, 1/2, 0)": [59, 68, 76, 77, 82, 85, 88, 94, 104, 110, 122, 148, 156, 159, 176, 200, 203, 210, 211, 219, 234, 240, 249, 255, 255, 262, 265, 289, 305, 375, 398, 399, 421, 424, 437, 452], "q = (1/2, 0, 1/2)": [62, 62, 77, 77, 87, 87, 95, 95, 125, 125, 131, 131, 157, 157, 176, 176, 188, 188, 209, 209, 232, 232, 241, 241, 264, 264, 296, 296, 338, 338, 397, 397, 430, 430, 447, 447]}, "dispersion_cm-1": {"(ζ, 0, 0)": {"ζ = 0": [0, 0, 0, 83, 88, 88, 91, 92, 113, 129, 131, 138, 177, 177, 181, 187, 187, 189, 198, 201, 209, 217, 235, 235, 271, 273, 316, 320, 341, 341, 392, 397, 403, 439, 443, 453], "ζ = 1/2*": [59, 60, 74, 77, 83, 94, 98, 100, 118, 120, 134, 140, 152, 153, 168, 184, 187, 191, 203, 215, 228, 237, 239, 242, 259, 273, 286, 313, 320, 337, 398, 411, 431, 431, 441, 444], "ζ = 1": [58, 58, 74, 74, 82, 82, 105, 111, 111, 113, 122, 126, 148, 148, 161, 180, 205, 209, 213, 214, 218, 218, 250, 250, 263, 263, 276, 312, 312, 315, 422, 423, 425, 425, 431, 480]}, "(ζ, ζ, 0)": {"ζ = 0": [0, 0, 0, 83, 88, 88, 91, 92, 113, 129, 131, 138, 177, 177, 181, 187, 187, 189, 198, 201, 209, 217, 235, 235, 271, 273, 316, 320, 341, 341, 392, 397, 403, 439, 443, 453], "ζ = 1/4*": [42, 46, 71, 71, 87, 91, 92, 98, 112, 120, 138, 141, 141, 168, 179, 186, 197, 198, 203, 207, 223, 228, 241, 242, 258, 275, 294, 308, 319, 362, 396, 401, 410, 433, 438, 454], "ζ = 1/2": [59, 68, 76, 77, 82, 85, 88, 94, 104, 110, 122, 148, 156, 159, 176, 200, 203, 210, 211, 219, 234, 240, 249, 255, 255, 262, 265, 289, 305, 375, 398, 399, 421, 424, 437, 452]}, "(0, 0, ζ)": {"ζ = 0": [0, 0, 0, 83, 83, 88, 88, 92, 113, 129, 129, 135, 177, 177, 181, 187, 189, 189, 201, 209, 217, 224, 235, 235, 271, 273, 273, 316, 341, 341, 397, 403, 403, 439, 443, 471], "ζ = 1/2*": [35, 35, 73, 77, 77, 89, 89, 104, 109, 120, 120, 136, 159, 159, 173, 182, 203, 206, 206, 210, 215, 219, 242, 242, 269, 269, 273, 315, 325, 325, 404, 416, 416, 435, 438, 475], "ζ = 1": [58, 58, 74, 74, 82, 82, 105, 111, 111, 113, 122, 126, 148, 148, 161, 180, 205, 209, 213, 214, 218, 218, 250, 250, 263, 263, 276, 312, 312, 315, 422, 423, 425, 425, 431, 480]}}, "density_of_states": {"bin_width_cm-1": 25, "percent_of_modes": [0, 1, 6, 13, 7, 6, 6, 8, 10, 8, 7, 3, 4, 3, 1, 2, 5, 8, 2, 0]}, "mean_frequency_cm-1": 219, "mean_frequency_by_element_cm-1": {"Ag": 147, "Sr": 146, "F": 255}, "debye_temperature_of_the_mean_frequency_K": 420, "widest_gap_cm-1": 17, "branch_groups": [{"branches": 30, "range_cm-1": [0, 375], "kinetic_energy_percent": {"F": 63, "Sr": 20, "Ag": 17}}, {"branches": 6, "range_cm-1": [392, 480], "kinetic_energy_percent": {"F": 86, "Ag": 13}}], "zero_point_energy_meV_per_atom": 40.8, "vibrational_free_energy_meV_per_atom": {"50 K": 40, "100 K": 37, "200 K": 21, "298 K": -4, "600 K": -124, "1000 K": -341}, "vibrational_entropy_J_per_K_mol_atoms": {"50 K": 2.9, "100 K": 9.2, "200 K": 20.7, "298 K": 29.2, "600 K": 45.6, "1000 K": 58.1}, "isochoric_heat_capacity_J_per_K_mol_atoms": {"50 K": 5.8, "100 K": 12.9, "200 K": 19.8, "298 K": 22.3, "600 K": 24.2, "1000 K": 24.7}, "isochoric_specific_heat_at_298_K_J_per_g_K": 0.493, "mean_on_site_force_constant_N_per_m": {"Ag": 225, "Sr": 132, "F": 87}, "rms_displacement_along_one_axis_at_298_K_Å": {"Ag": 0.098, "Sr": 0.091, "F": 0.125}, "rms_displacement_along_one_axis_at_0_K_Å": {"Ag": 0.04, "Sr": 0.041, "F": 0.068}, "rms_displacement_by_axis_at_298_K_Å": {"Ag": {"c": 0.084, "perpendicular to c": 0.104}, "Sr": {"c": 0.095, "perpendicular to c": 0.09}, "F": {"c": 0.128, "perpendicular to c": 0.123}}}, "structure": {"cell": {"a": 5.756, "c": 11.136}, "sites": [["Ag", "4d", 0, 0.5, 0], ["Sr", "4a", 0, 0, 0.25], ["F", "16l", 0.1873, 0.6873, 0.129]], "relaxed_in": "r²SCAN", "starting_structure": "a calculated one, made by putting other elements into a structure from the Materials Project or the Crystallography Open Database and relaxing it with the learned potential PET-OMat"}, "ground_state": {"method": "r²SCAN", "program": "dft", "energy_above_hull_meV_per_atom": 0, "magnetic_order": "antiferromagnetic"}, "notes_on_the_results": {"notes": ["The zone's boundary is listed only where a wave doubles the cell. The softest mode there has 53% of its kinetic energy on F and 47% on Sr, and moves the atoms mostly perpendicular to c. F moves furthest.", "The forces are those of its calculated antiferromagnetic order at 0 K.", "The remaining notes are on the crystal's structure and ground state.", "Without a U, the gap in r²SCAN of a compound with moments on an open d shell can be several times too narrow."]}, "run_times": {"this_property": ["r²SCAN single point (24 atoms, 64 k-points, spin-polarised): 38 s on 4 vCPUs (AMD EPYC).", "r²SCAN single point, 27 runs (spin-polarised): from 16 s (24 atoms, 64 k-points) to 51 s (48 atoms, 32 k-points) on 16 vCPUs (AMD EPYC), summing to 16 min.", "PBEsol+U single point, 5 runs (24 atoms, spin-polarised): from 10 s (16 k-points, light settings) to 26 s (100 k-points) on 4 vCPUs (AMD EPYC), summing to 85 s.", "PBEsol+U search for the lowest filling of the orbitals, 2 runs (24 atoms, 8 k-points, spin-polarised, light settings): 14 to 22 s each on 4 vCPUs (AMD EPYC).", "PBEsol+U relaxation (24 atoms, 32 k-points, spin-polarised, 5 steps): 11 s on 16 vCPUs (AMD EPYC).", "PBEsol+U single point with band energies, 2 runs (24 atoms, 100 k-points, spin-polarised): 18 s (bands at 29 k-points) and 19 s (bands at 43 k-points) on 16 vCPUs (AMD EPYC).", "PBEsol+U DFPT permittivity and Born charges with their ground state (24 atoms, 75 k-points, further k-points of its own for the field's response, spin-polarised): 49 s on 16 vCPUs (AMD EPYC).", "phonopy, phonon spectrum and thermal properties from given force constants (12 atoms): 5 s on 4 vCPUs (Intel Xeon).", "phonopy, phonon density of states from given force constants (12 atoms): 3 s on 4 vCPUs (Intel Xeon).", "phonopy, phonon dispersion from given force constants (12 atoms): 2 s on 4 vCPUs (Intel Xeon).", "Together these used 4.8 vCPU-hours."]}}